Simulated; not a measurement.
{"film": "amorphous In–Ga–Zn oxide (In:Ga:Zn = 2:1:3)", "defect": "a proton", "series": "Protons in whole cells of amorphous In–Ga–Zn oxides, from film to film", "method": "Plane-wave PAW DFT in our DFT code, at the one k-point (¼, ¼, ¼) and at the film's own fixed lattice. r²SCAN found the structures, with the middle of a smooth cutoff at 330 eV in the searches and then at 540 eV. HSE06, DD-PBE0 and HISS are single points at those structures, at 510 eV. DD-PBE0 has 1/ε∞ = 0.26 of exact exchange, by the film's calculated ε∞, and HISS is a double range-separated hybrid. An even number of electrons was relaxed without spin, and then tested for a lower magnetic state in r²SCAN, but not in the hybrids. \"HSE06, relaxed\" has each structure converged again in HSE06. The search alone was at the k-point (½, ½, ½). A site is named by the metals about its O in the perfect film. The proton was relaxed from three starts on every O, and from more on the lower ones, with no anneal of the film. The hydride was relaxed in holes throughout the cell, and again about the lowest. A minimum or a hop wasn't kept if its atoms that move over 0.5 Å are 20 or more, and form a chain across the cell, and so join their own images. A glass can relax for good when it's disturbed. So at low or limiting minima the defect was undone and the film relaxed, and any gain of over 0.05 eV was added back there, and at each minimum that is nearer to that film than to the first. That test can miss a gain, so a low site may still owe some of its depth to one. It can also find a gain that a form hadn't taken, which puts that form too high. At −1, H was also searched throughout the cell as a hydroxyl beside two electrons that metals trap, mostly by drawing two metals together as the O between them made way. That search was at (¼, ¼, ¼), and passed over any form whose undoing left the glass itself lower. Each such form has its own correction for images. It had no hops, so how fast it arises is unknown. Hops between those minima were then tried in rounds, the likeliest to carry the flow first, by nudged elastic bands or from guessed saddles, and each saddle was converged and relaxed down both sides. It gets the lesser of their gains, and lies no lower than either. A converged elastic band also joins its own ends, at its top, and a low one that failed to was run longer, with twice the images. A band can step over a narrow saddle or a gain, or pass through a minimum or a hop that spans the cell, and so may join its ends too low. The search paired only minima whose O lie within 3.5 Å in the perfect film, and tried at most two hops between two O. But the film can shift two O together, so a last stage also allowed pairs whose O lie further apart, and any hop that was guessed to be low. It tried those that were likely to lower the way across, in up to six rounds. The long-range barrier is the top of the lowest way that was found from a site to its own periodic image, over the cell's lowest site, without the zero-point energy. The diffusivity D is that of one defect in equilibrium on the whole periodic network, as the mean of three axes. The search aims at the lowest way in any direction, so D is often that of one channel, which repeats from cell to cell. Rates are from harmonic transition-state theory with quantum modes and no thermal expansion, times Skodje and Truhlar's tunnelling factor for a parabolic barrier. A prefactor is one saddle's rate divided by exp(−barrier/kT), so it includes the zero-point energy, which the barrier leaves out. Every method's rate has r²SCAN's prefactor, in which any other mode within 15 cm⁻¹ of zero counts as 15. The modes are the whole cell's, at the search's settings. A site's share of the time includes its vibrations' free energy, and a rate from the lowest site counts only for that site's share. Only the sites and saddles that matter most were converged at 540 eV, and have their own hybrids and modes. The rest keep the search's energies, moved as those moved on average, though a hybrid can reorder them by a few tenths of an eV. A linear fit of ours, of the hybrids' energies to interatomic distances, then picked any further minima of charge +1 that a hybrid might put under the lowest, and up to three of those were converged too. One was passed over if it lay in another relaxed film, or if its own or a neighbour's undoing showed a gain in r²SCAN, or by that fit one of over half its depth in a hybrid. No value is the fit's. It also picked saddles to converge, where their assumed heights made a hybrid's way across seem too low or too high. A step's free energy is never taken as lower than that of either end. Where unconverged minima more than halved D in that way, the weightiest were converged too. A missed hop would make D too low, and a missed deeper site too high. A real film also has rarer and deeper sites than one cell, and other defects that trap, so fewer defects should move more slowly there. A formation energy has the Fermi level at the same method's conduction edge, with the atoms at rest, counts O from ½O₂ and H from ½H₂, and has Kumagai and Oba's correction for a charge's images, as the mean over the cell's converged structures at that charge. The level is the Fermi level at which the lowest forms that were found at the two charges tie, wherever they lie in the cell. It's counted from that edge, so one in the gap is negative. D at the edge is for the Fermi level at the conduction edge, if the proton freely becomes the cell's lowest hydride or, where that was searched, its lowest hydroxyl beside two trapped electrons, which are assumed not to move. It counts H's own three modes in each. A hydride can in fact hop, which may raise it by several decades where the (+1/−1) level is in the gap, while a lower form at −1 would lower it. In, Ga and Zn count as bonded to O within 2.65, 2.35 and 2.5 Å, and to H within 2.45, 2.2 and 2.25. A bond to O is broken or made if it passes that by 0.15 Å on both sides.", "film's_making": "The film is modelled by 7 cubic, periodic and stoichiometric cells of 162 atoms, with no surface and no hydrogen of their own. A learned potential cooled each from a melt, at 10 K/ps from 1,900 to 700 K, at no pressure. 3 more of this film's cells were dropped for beginning to crystallise. r²SCAN relaxed the cells to zero pressure, though a cube keeps a shear stress of about 1 GPa, and aged them: it put a vacancy (neutral, and +2) or a proton at each O, or a hydride beside each metal atom, relaxed, undid that and relaxed again, and kept any form that was over 0.04 eV lower with no O–O or metal–metal bond. A wider search can still find lower ones. A sputtered or ALD film isn't made so, and its structure may differ.", "known_errors": "In six cells of different compositions, r²SCAN's search went on with more starts at every O and about 70% more hops, but within its limits on which minima it pairs. That moved the barrier by at most 0.04 eV (3%), and D at 300 °C by at most 0.4 of a decade. An anneal by a learned potential, of 32 ps at up to 900 K, then led to a deeper site in two, by 0.12 and 0.18 eV (9 and 15% of the barrier, and about a decade in D), or in all six, by up to 0.5, if changes that span the cell count. In 14 cells the lowest site and the two weightiest saddles were converged again in a cell eight times as large, in r²SCAN at the lower cutoff and with no new search. The heights of 27 saddles moved by 0.12 eV (root mean square; 9% of the mean barrier), and by up to 0.3, while 1 didn't converge. None of those cells was of lowered density. Some of a site's depth in a hybrid may be a gain of the film's that r²SCAN lacks. The remaining tests were of single hops in such films. At the full cutoff and with opposite finite differences, 12 hops' r²SCAN prefactors moved by 0.08 of a decade (root mean square; 20%), but the harmonic approximation itself wasn't tested. At the same structures, 31 r²SCAN barriers differed in VASP by 0.05 eV (root mean square; 6%). Against the RPA at the same structures, 36 barriers of defects with H were on average 12% lower in r²SCAN, and 7 to 8% in HSE06 and DD-PBE0, while HISS's scattered by 12%. For 24 of bare vacancies, the root mean square difference was 5% in HSE06 and DD-PBE0, 10% in r²SCAN and 14% in HISS.", "lab_check": "For H⁺ in crystalline In₂O₃, HSE06's diffusivity at 450 °C was 6 times the measured one, within our bar of 30 times, but its activation energy was 44% (0.21 eV) too high, which misses our bar of 25%. In amorphous InGaZnO₄, HSE06's diffusivity (a geometric mean of eight cells) was off from four measured ones by a factor of 12 (from the logarithms' root mean square), within the bar of 30, being about 12 times too low at 100 °C and 19 times too high at 400. Its activation energy was 54% (0.44 eV) over the slope through those four, which misses the bar of 25%, and the other methods' were 46 to 68% over. The search was widened after the first comparison, in which HSE06 had a factor of 14 and 61%. The four are from one study, by way of a later paper's figure, of films rich in H whose ratio we took to be 1:1:1, and don't lie on one line: deuterium's slope up to 200 °C is 0.89 eV, and H's from 300 °C is 1.29. In crystalline ZnO, where we set no bar as measured slopes disagree, HSE06's diffusivity at 300 °C was about 85 times two measured ones, which traps may lower. Models of films' anneals and transistors' drift that were built on like calculations have missed their tests against measurements.", "cell": {"name": "cell 4", "atoms": "In24 Ga12 Zn36 O90", "side_Å": 12.63, "film's_density_g/cm³": 6.06, "defects_per_cm³": "5e+20"}, "search": "408 relaxations and 377 tried hops (17 of them in the last stage) gave 339 minima and 266 saddles that were kept. Of those, 7 sites and 14 tops were converged at 540 eV and kept, which in r²SCAN at 300 °C have 95% of the defect's time and 81% of the resistance. The main ones are given.", "lowest_sites": [{"site": "O 120 (In2Zn2)", "hydrogen": [{"nearest_O_Å": 1.013, "next_O_Å": 1.49, "between_those_O_Å": 2.5, "nearest_O's_metals": "Zn at 1.98 Å (4 O), In at 2.17 Å (6 O), Zn at 2.18 Å (5 O)", "Bader_charge_e": 0.62}], "film's_change": {"furthest_move": "O by 1.15 Å", "move_over_0.5_Å": "7 O, 2 Zn and 1 In", "bonds_broken": "3 In–O and 3 Zn–O", "bonds_made": "2 In–O and 3 Zn–O"}, "over_the_lowest_eV": {"r²SCAN": 0.0, "HSE06": 0.0, "DD-PBE0": 0.0, "HISS": 0.0, "HSE06, relaxed": 0.0}, "share_of_the_defect's_time_in_r²SCAN": {"100 °C": "49%", "400 °C": "17%"}}, {"site": "O 120 (In2Zn2)", "hydrogen": [{"nearest_O_Å": 1.012, "next_O_Å": 1.51, "between_those_O_Å": 2.52, "nearest_O's_metals": "Zn at 1.98 Å (4 O), In at 2.16 Å (6 O), Zn at 2.22 Å (5 O)", "Bader_charge_e": 0.62}], "film's_change": {"furthest_move": "O by 1.17 Å", "move_over_0.5_Å": "7 O, 2 Zn and 1 In", "bonds_broken": "2 In–O and 3 Zn–O", "bonds_made": "1 In–O and 3 Zn–O"}, "over_the_lowest_eV": {"r²SCAN": 0.02, "HSE06": 0.02, "DD-PBE0": 0.02, "HISS": 0.02, "HSE06, relaxed": 0.01}, "share_of_the_defect's_time_in_r²SCAN": {"100 °C": "33%", "400 °C": "14%"}}, {"site": "O 106 (InZn2)", "hydrogen": [{"nearest_O_Å": 0.989, "next_O_Å": 1.83, "between_those_O_Å": 2.81, "nearest_O's_metals": "Zn at 2.08 Å (4 O), Zn at 2.24 Å (5 O), In at 2.26 Å (6 O)", "Bader_charge_e": 0.59}], "film's_change": {"furthest_move": "Zn by 1.33 Å", "move_over_0.5_Å": "2 Zn and 2 O", "bonds_broken": "2 Zn–O", "bonds_made": "2 Zn–O"}, "over_the_lowest_eV": {"r²SCAN": 0.18, "HSE06": 0.26, "DD-PBE0": 0.26, "HISS": 0.36, "HSE06, relaxed": 0.27}, "share_of_the_defect's_time_in_r²SCAN": {"100 °C": "8%", "400 °C": "28%"}}, {"site": "O 106 (InZn2)", "hydrogen": [{"nearest_O_Å": 0.989, "next_O_Å": 1.83, "between_those_O_Å": 2.81, "nearest_O's_metals": "Zn at 2.08 Å (4 O), Zn at 2.24 Å (5 O), In at 2.26 Å (6 O)", "Bader_charge_e": 0.59}], "film's_change": {"furthest_move": "Zn by 1.32 Å", "move_over_0.5_Å": "3 Zn and 2 O", "bonds_broken": "1 In–O and 3 Zn–O", "bonds_made": "3 Zn–O"}, "over_the_lowest_eV": {"r²SCAN": 0.21, "HSE06": 0.27, "DD-PBE0": 0.27, "HISS": 0.31, "HSE06, relaxed": 0.23}, "share_of_the_defect's_time_in_r²SCAN": {"100 °C": "5%", "400 °C": "26%"}}], "lowest_way_across_in_r²SCAN": {"steps": 23, "sites": "O 87 (In4), O 105 (In2Zn2), O 118 (Zn4), O 140 (InZn2), O 151 (In2GaZn), O 161 (In2Zn), O 113 (In2Zn2), O 127 (In2Zn2), O 120 (In2Zn2), O 87 (In4)"}, "limiting_steps": [{"step": "the proton moves to another O", "top": "a saddle", "sites": ["InZn2", "InGaZn2"], "H_moves_Å": 3.28, "film's_change": {"furthest_move": "Zn by 0.80 Å", "move_over_0.5_Å": "1 Zn", "bonds_broken": "1 Zn–O", "bonds_made": "1 Zn–O"}, "hydrogen": [{"nearest_O_Å": 1.192, "next_O_Å": 1.24, "between_those_O_Å": 2.38, "nearest_O's_metals": "Zn at 1.90 Å (4 O), Zn at 2.03 Å (4 O), In at 2.23 Å (6 O)", "Bader_charge_e": 0.6}], "atoms_within_3.5_Å_of_the_moving_H_xyz": "H 0.00 0.00 0.00; O 0.76 0.91 0.16; O -0.96 -0.74 0.27; Zn 0.50 1.24 -1.69; In -0.65 0.86 1.89; Zn 0.25 -2.00 1.33; O 0.81 -0.62 2.63; O 1.55 -0.43 -2.37; Ga -2.63 -1.33 -0.34; Zn 2.66 1.46 0.58; O -1.25 2.10 -2.01; In 2.60 -1.60 -0.91; O 1.23 -3.00 -0.07; O -2.17 2.25 1.38", "imaginary_wavenumber_cm⁻¹": 919, "over_the_lowest_site_eV": {"r²SCAN": 1.4, "HSE06": 1.47, "DD-PBE0": 1.49, "HISS": 1.64, "HSE06, relaxed": 1.48}, "prefactor_from_r²SCAN's_lowest_site_THz": {"100 °C": 5400.0, "200 °C": 2100.0, "300 °C": 1200.0, "400 °C": 830.0}, "share_of_the_network's_resistance_in_r²SCAN": {"100 °C": "49%", "400 °C": "25%"}}, {"step": "the proton moves to another O", "top": "a saddle", "sites": ["In2Zn2", "In2Zn"], "H_moves_Å": 2.43, "film's_change": {"furthest_move": "O by 0.81 Å", "move_over_0.5_Å": "1 O", "bonds_broken": "1 Zn–O", "bonds_made": "1 In–O and 1 Zn–O"}, "hydrogen": [{"nearest_O_Å": 1.207, "next_O_Å": 1.24, "between_those_O_Å": 2.37, "nearest_O's_metals": "Zn at 1.94 Å (4 O), In at 2.16 Å (6 O), In at 2.26 Å (6 O)", "Bader_charge_e": 0.61}], "atoms_within_3.5_Å_of_the_moving_H_xyz": "H 0.00 0.00 0.00; O 0.36 -1.15 -0.05; O 0.02 1.16 -0.43; In 1.54 0.10 -1.51; Zn 0.85 1.91 1.25; In -1.70 -1.77 -0.27; O -2.45 0.04 0.53; O 2.65 0.83 0.23; O -0.13 0.71 2.71; Ga -1.81 0.05 2.26; Zn 1.15 -2.52 1.08; Zn -1.16 2.63 -0.82; O -1.31 -1.83 -2.30; O -1.73 -1.87 2.14", "imaginary_wavenumber_cm⁻¹": 1036, "over_the_lowest_site_eV": {"r²SCAN": 1.35, "HSE06": 1.42, "DD-PBE0": 1.44, "HISS": 1.63, "HSE06, relaxed": 1.43}, "prefactor_from_r²SCAN's_lowest_site_THz": {"100 °C": 4000.0, "200 °C": 1400.0, "300 °C": 750.0, "400 °C": 510.0}, "share_of_the_network's_resistance_in_r²SCAN": {"100 °C": "15%", "400 °C": "14%"}}, {"step": "the proton turns on its O", "top": "a saddle", "sites": ["GaZn4"], "H_moves_Å": 0.92, "film's_change": {"furthest_move": "O by 0.50 Å", "bonds_broken": "2 Zn–O", "bonds_made": "1 Zn–O"}, "hydrogen": [{"nearest_O_Å": 0.966, "next_O_Å": 1.98, "between_those_O_Å": 2.68, "nearest_O's_metals": "Ga at 1.87 Å (4 O), Zn at 2.01 Å (4 O), Zn at 2.43 Å (5 O), Zn at 2.50 Å (5 O)", "Bader_charge_e": 0.6}], "atoms_within_3.5_Å_of_the_moving_H_xyz": "H 0.00 0.00 0.00; O 0.20 -0.06 0.94; O -1.24 -1.15 -1.04; Zn -2.26 0.07 0.01; Zn 0.23 -2.26 -0.22; O 0.36 1.65 -1.56; Zn 0.25 2.28 0.29; Ga 1.90 0.11 1.71; In -0.17 -0.22 -2.62; O -1.81 2.00 0.31; Zn -0.94 -0.07 2.60; O 1.20 -1.78 -1.85; O 1.93 1.93 1.47; O -0.42 -2.76 1.46; O -2.73 -0.53 1.76; Zn 2.89 -1.17 -1.07; O 3.11 -0.94 0.87", "imaginary_wavenumber_cm⁻¹": 303, "over_the_lowest_site_eV": {"r²SCAN": 1.34, "HSE06": 1.45, "DD-PBE0": 1.45, "HISS": 1.6, "HSE06, relaxed": 1.46}, "prefactor_from_r²SCAN's_lowest_site_THz": {"100 °C": 130.0, "200 °C": 110.0, "300 °C": 100.0, "400 °C": 100.0}, "share_of_the_network's_resistance_in_r²SCAN": {"100 °C": "8%", "400 °C": "8%"}}, {"step": "the proton moves to another O", "top": "a saddle", "sites": ["In2Zn2", "In4"], "H_moves_Å": 2.26, "film's_change": {"furthest_move": "O by 0.68 Å", "move_over_0.5_Å": "2 O", "bonds_broken": "1 In–O and 1 Zn–O"}, "hydrogen": [{"nearest_O_Å": 1.094, "next_O_Å": 1.33, "between_those_O_Å": 2.41, "nearest_O's_metals": "In at 2.11 Å (5 O), In at 2.12 Å (6 O)", "Bader_charge_e": 0.6}], "atoms_within_3.5_Å_of_the_moving_H_xyz": "H 0.00 0.00 0.00; O 1.08 0.12 0.08; O -1.26 -0.13 -0.39; In 0.94 0.06 -2.02; In 0.99 -0.74 2.01; In -1.80 1.83 -0.36; O -0.96 -1.50 2.31; In -1.95 -1.81 -1.45; O 0.84 2.97 0.73; O -0.54 1.40 -2.88; O -0.32 -1.47 -2.89; O -0.61 -3.28 -0.52; O 0.05 0.95 3.26; O -1.89 2.29 1.68; O 2.29 -1.64 -1.95", "imaginary_wavenumber_cm⁻¹": 98, "over_the_lowest_site_eV": {"r²SCAN": 1.27, "HSE06": 1.23, "DD-PBE0": 1.23, "HISS": 1.2, "HSE06, relaxed": 1.23}, "prefactor_from_r²SCAN's_lowest_site_THz": {"100 °C": 20.0, "200 °C": 14.0, "300 °C": 12.0, "400 °C": 10.0}, "share_of_the_network's_resistance_in_r²SCAN": {"100 °C": "9%", "400 °C": "4%"}, "sets_the_barrier_in": ["r²SCAN"]}, {"step": "the proton turns on its O", "top": "a saddle", "sites": ["InGaZn"], "H_moves_Å": 1.35, "film's_change": {"furthest_move": "Zn by 1.03 Å", "move_over_0.5_Å": "2 Zn", "bonds_broken": "1 Ga–O and 3 Zn–O", "bonds_made": "2 Zn–O"}, "hydrogen": [{"nearest_O_Å": 0.985, "next_O_Å": 1.78, "between_those_O_Å": 2.63, "nearest_O's_metals": "Ga at 1.88 Å (4 O), Zn at 2.10 Å (4 O), In at 2.56 Å (5 O)", "Bader_charge_e": 0.6}], "atoms_within_3.5_Å_of_the_moving_H_xyz": "H 0.00 0.00 0.00; O -0.22 -0.69 0.67; O -0.06 0.34 -1.74; Ga -1.96 -0.09 1.05; O 1.50 1.37 1.01; In 0.82 -1.69 -1.45; Zn 1.39 -0.27 1.96; Zn -0.27 2.44 -0.23; O -2.01 1.71 0.55; Zn 1.54 1.35 -2.48; O -0.61 -3.07 -0.91; O 2.95 0.30 -1.49; Ga -1.29 0.69 -3.13; Zn 3.00 1.74 -0.18; O -3.40 -0.74 0.02", "imaginary_wavenumber_cm⁻¹": 70, "over_the_lowest_site_eV": {"r²SCAN": 1.29, "HSE06": 1.33, "DD-PBE0": 1.33, "HISS": 1.44, "HSE06, relaxed": 1.32}, "prefactor_from_r²SCAN's_lowest_site_THz": {"100 °C": 130.0, "200 °C": 130.0, "300 °C": 140.0, "400 °C": 140.0}, "share_of_the_network's_resistance_in_r²SCAN": {"100 °C": "0%", "400 °C": "0%"}, "sets_the_barrier_in": ["HSE06", "DD-PBE0", "HISS", "HSE06, relaxed"]}], "long-range_barrier_eV": {"r²SCAN": 1.27, "HSE06": 1.33, "DD-PBE0": 1.33, "HISS": 1.44, "HSE06, relaxed": 1.31}, "its_range_across_methods": {"eV": 0.17, "percent_of_their_mean": 13}, "that_barrier_plus_the_lowest_site's_formation_energy_eV": {"r²SCAN": -0.18, "HSE06": -0.04, "DD-PBE0": 0.3, "HISS": 0.29, "HSE06, relaxed": 0.01}, "level_(+1/−1)_between_the_lowest_forms,_with_H⁻_alone_at_−1,_from_the_conduction_edge_eV": {"r²SCAN": 1.2, "HSE06": 1.08, "DD-PBE0": 0.74, "HISS": 0.8, "HSE06, relaxed": 1.04}, "that_level_with_the_lower_of_H⁻_and_a_hydroxyl_beside_two_trapped_electrons_eV": {"r²SCAN": 0.89, "HSE06": 0.73, "DD-PBE0": 0.42, "HISS": 0.54, "HSE06, relaxed": 0.67}, "methods_agree_on_that_one's_sign": true, "note_on_it": "In r²SCAN, HSE06 and HISS it rests on a shallow trap, whose electrons the band may take in a larger cell.", "diffusivity": {"100 °C": {"log10_of_D_in_cm²/s": {"r²SCAN": -17.4, "HSE06": -17.8, "DD-PBE0": -17.9, "HISS": -19.3, "HSE06, relaxed": -17.9}, "range_in_decades": 1.9, "log10_of_D_at_the_edge": "the same", "proton's_over_deuteron's_in_r²SCAN": 2.8}, "200 °C": {"log10_of_D_in_cm²/s": {"r²SCAN": -13.9, "HSE06": -14.3, "DD-PBE0": -14.4, "HISS": -15.3, "HSE06, relaxed": -14.4}, "range_in_decades": 1.4, "log10_of_D_at_the_edge": "the same", "proton's_over_deuteron's_in_r²SCAN": 2.1}, "300 °C": {"log10_of_D_in_cm²/s": {"r²SCAN": -11.8, "HSE06": -12.1, "DD-PBE0": -12.1, "HISS": -12.8, "HSE06, relaxed": -12.1}, "range_in_decades": 1.0, "log10_of_D_at_the_edge": "the same", "proton's_over_deuteron's_in_r²SCAN": 1.9}, "400 °C": {"log10_of_D_in_cm²/s": {"r²SCAN": -10.3, "HSE06": -10.5, "DD-PBE0": -10.5, "HISS": -11.0, "HSE06, relaxed": -10.6}, "range_in_decades": 0.8, "log10_of_D_at_the_edge": "the same", "proton's_over_deuteron's_in_r²SCAN": 1.7}}, "Arrhenius_fit_of_D": {"activation_energy_eV": {"r²SCAN": 1.18, "HSE06": 1.22, "DD-PBE0": 1.22, "HISS": 1.37, "HSE06, relaxed": 1.22}, "log10_of_D0_in_cm²/s": {"r²SCAN": -1.4, "HSE06": -1.3, "DD-PBE0": -1.4, "HISS": -0.7, "HSE06, relaxed": -1.4}}, "notes": ["The defect was undone at 73 minima of charge +1, and the film gained under 0.05 eV at each.", "At 1 of these sites and saddles the modes failed, or didn't suit a minimum or a saddle, so the others' stand in."], "run_times": ["rough r²SCAN relaxations of a search, in our DFT code, 72 runs (162 atoms): 7 to 21 s each on one H200.", "rough r²SCAN searches for saddles, from guesses or nudged elastic bands, with their descents, in our DFT code, 120 runs (163 atoms): 19 to 134 s each on one H200.", "rough r²SCAN nudged elastic bands with twice the images, and their saddles and descents, in our DFT code (163 atoms): 65 s on one H200.", "rough r²SCAN searches for saddles, from guesses or nudged elastic bands, with their descents, in our DFT code, 17 runs (163 atoms): 63 to 667 s each on 8 vCPUs (AMD EPYC, Intel Xeon).", "rough r²SCAN relaxations of a search, in our DFT code, 7 runs (162 atoms): 35 to 179 s each on 8 vCPUs (AMD EPYC, Intel Xeon).", "r²SCAN relaxation and single point, in our DFT code, 7 runs (163 atoms): 12 to 20 s each on one H200.", "single points in HSE06, DD-PBE0, HISS, with the search for lower states, in our DFT code, 19 runs (163 atoms): 35 to 53 s each on one H200.", "HSE06 relaxation and single point, in our DFT code, 7 runs (163 atoms): 19 to 21 s each on one H200.", "the whole cell's rough r²SCAN force constants, by finite differences, in our DFT code, 19 runs (163 atoms): 112 to 130 s each on one H200.", "r²SCAN saddle search and single point, in our DFT code, 12 runs (163 atoms): 12 to 20 s each on one H200.", "HSE06 saddle search and single point, in our DFT code, 12 runs (163 atoms): 24 to 43 s each on one H200.", "the molecule H₂ in each method, in our DFT code (2 atoms): 46 s on one H200.", "r²SCAN saddle search and single point, in our DFT code, 2 runs (163 atoms): 261 to 334 s each on 8 vCPUs (AMD EPYC, Intel Xeon).", "single points in HSE06, DD-PBE0, HISS, with the search for lower states, in our DFT code, 2 runs (163 atoms): 40 to 47 s each on one H100.", "HSE06 saddle search and single point, in our DFT code, 2 runs (163 atoms): 38 to 51 s each on one H100.", "the whole cell's rough r²SCAN force constants, by finite differences, in our DFT code, 2 runs (163 atoms): 135 to 142 s each on one H100."]}